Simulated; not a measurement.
{"formula": "SrAu3Si", "space_group": "P4/nmm", "property": "relaxed structure and formation energy", "method": {"name": "r²SCAN", "program": "dft", "known_error": "On alloys and other crystals with few anions or none in our tests, it missed measured formation enthalpies by 0.05 eV per atom and volumes by 1.5% on average. Its competing phases and elements may have used any of our builds. Put on one zero, their energies agreed within 0.13 meV per atom in nine of ten, but about one magnetic run in fifty ended in another state."}, "notes": ["A learned potential took the relaxation's first steps, and DFT finished it. No distortion of lower symmetry was looked for, except any that an order of spins or orbitals brings, so the crystal may be unstable against one.", "The values with spin–orbit coupling rest on a further run, with no atom moved. All the others leave it out.", "The hull is built from a list of measured and predicted phases of these elements, in the same method. Most of those were relaxed by a learned potential and then loosely by DFT, which in a few left the potential's cell as it was.", "In our tests the cohesive energies of 22 transition metals missed by 0.4 eV per atom on average, and a compound carries its elements' errors in proportion.", "The states at the Fermi level are averaged over about 0.1 eV.", "A label such as Au1 counts that element's sites, in the structure's order.", "The formation energy is relative to fcc Sr (ferromagnetic in r²SCAN, unlike the real metal; the moments lower that metal by about 8 meV per Sr atom), fcc Au and diamond Si.", "Our list of phases has no other structure of this formula, so none was compared."], "structure": {"origin_choice": 2, "cell": {"a": 6.35, "c": 5.315}, "sites": [["Sr", "2a", 0.75, 0.25, 0], ["Au", "2c", 0.25, 0.25, 0.1577], ["Au", "4e", 0, 0, 0.5], ["Si", "2c", 0.25, 0.25, 0.7097]], "relaxed_in": "r²SCAN", "before_relaxation": {"source": "a calculated one, made by putting other elements into a structure from the Materials Project or the Crystallography Open Database and relaxing it with the learned potential PET-OMat", "space_group": "P4/nmm", "origin_choice": 2, "cell": {"a": 6.311, "c": 5.468}, "sites": [["Sr", "2a", 0.75, 0.25, 0], ["Au", "2c", 0.25, 0.25, 0.1566], ["Au", "4e", 0, 0, 0.5], ["Si", "2c", 0.25, 0.25, 0.7162]]}}, "values": {"formation_energy_eV_per_atom": -0.606, "energy_above_hull_meV_per_atom": 0, "cohesive_energy_eV_per_atom": 3.95, "band_gap_eV": 0.0, "states_at_fermi_level_per_eV_per_atom": 0.42, "unenhanced_sommerfeld_coefficient_mJ_per_K2_per_mol_of_atoms": 0.99, "density_g_per_cm3": 10.95, "volume_Å3_per_atom": 21.43, "magnetic_order": "none", "formation_energy_with_spin_orbit_eV_per_atom": -0.615, "band_gap_with_spin_orbit_eV": 0.0, "states_at_fermi_level_with_spin_orbit_per_eV_per_atom": 0.44, "dimensions_of_bonding": 3, "is_polar": false, "nearest_neighbours_Å": {"Au–Si": 2.38, "Sr–Au": 3.28}, "neighbours": {"Sr": "12 Au (4 at 3.28 and 8 at 3.48 Å) and 4 Si at 3.53 Å", "Au1": "1 Si at 2.38 Å, 4 Au at 2.89 Å and 4 Sr at 3.28 Å [1 more Si at 2.93 Å]", "Au2": "2 Si at 2.51 Å (180° apart), 6 Au (2 at 2.89 and 4 at 3.17 Å) and 4 Sr at 3.48 Å", "Si": "5 Au (1 at 2.38 and 4 at 2.51 Å) and 4 Sr at 3.53 Å [1 more Au at 2.93 Å]"}, "lowest_mixture_of_other_formulas": [{"formula": "Sr2Au6Si3", "space_group": "P-62m", "share_of_atoms": 0.733, "formation_energy_eV_per_atom": -0.517, "structure_is_from": "Alexandria"}, {"formula": "SrAu5", "space_group": "P6/mmm", "share_of_atoms": 0.133, "formation_energy_eV_per_atom": -0.482, "structure_is_from": "the Materials Project"}, {"formula": "SrAu2", "space_group": "Imma", "share_of_atoms": 0.133, "formation_energy_eV_per_atom": -0.793, "structure_is_from": "the Materials Project"}], "energy_above_that_mixture_meV_per_atom": -57}, "notes_on_the_results": {"notes": ["The relaxed crystal is itself among the listed phases, one built by analogy with a form of SrAu₃Ge.", "No lower state came from starting with parallel spins."]}, "run_times": {"relaxation_and_ground_state": ["The learned potential PET-MAD, first guess at the structure, which DFT may not use (10 atoms): 9 s on 4 vCPUs (AMD EPYC).", "r²SCAN single point, 5 runs (10 atoms): from 7 s to 11 s (both of those: 144 k-points, spin-polarised, light settings) on 4 vCPUs (AMD EPYC), summing to 47 s.", "r²SCAN relaxation, 2 runs (10 atoms): 9 s (180 k-points, 4 steps) and 13 s (384 k-points, 5 steps) on 16 vCPUs (AMD EPYC).", "r²SCAN single point with band energies (10 atoms, 200 k-points, bands at 126 k-points): 12 s on 16 vCPUs (AMD EPYC).", "r²SCAN single point with density of states (10 atoms, 108 k-points, 864-point k-mesh for the density of states): 21 s on 4 vCPUs (AMD EPYC).", "r²SCAN+SOC single point with density of states (10 atoms, 108 k-points, 864-point k-mesh for the density of states): 22 s on 16 vCPUs (AMD EPYC).", "Together these used 20 vCPU-minutes."]}}